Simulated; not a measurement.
{"formula": "K2AuTaSe4", "space_group": "Fddd", "property": "Mössbauer parameters", "of": {"nucleus": "197Au"}, "method": {"name": "r²SCAN+rVV10", "program": "dft", "known_error": "Those of linear gold(I) were 11 to 38% too small, and those of square-planar gold(III) up to 1.9 mm/s off, most of all where the measured one is near zero."}, "notes": ["Spin–orbit coupling is left out, which can move the gradients at and beside Au and Ta. In our tests it moved some heavy elements' by next to nothing, and Bi's in Bi₂Se₃ by over half.", "The remaining notes are on the crystal's structure and ground state.", "The gap in r²SCAN+rVV10 is typically 20 to 30% too narrow, by our tests."], "structure": {"origin_choice": 2, "cell": {"a": 5.933, "b": 13.489, "c": 23.48}, "sites": [["K", "16g", 0.125, 0.125, 0.4423], ["Au", "8a", 0.125, 0.125, 0.125], ["Ta", "8b", 0.125, 0.125, 0.625], ["Se", "32h", 0.0965, 0.2676, 0.9356]], "relaxed_in": "r²SCAN+rVV10", "starting_structure": "a guess, made by putting other elements into another crystal's structure, and relaxing or resizing it with learned potentials"}, "values": {"sites": {"Au": {"isomer_shift_mm_per_s": null, "quadrupole_splitting_mm_per_s": -1.43, "Vzz_1e21_V_per_m2": -13.4, "asymmetry": 0.12, "Vzz_axis": "along a"}}}, "ground_state": {"method": "r²SCAN+rVV10", "program": "dft", "energy_above_hull_meV_per_atom": 2, "magnetic_order": "none"}, "notes_on_the_results": {"notes": ["The parameters are for atoms at rest. Velocities are for the γ ray of 77.3 keV. The splitting has the sign of eQVzz, for the ground level's tabulated quadrupole moment Q of +547 mb (Stone, IAEA, INDC(NDS)-0833, 2021).", "At Au the isomer shift comes out as −1.25 mm/s.", "By Löwdin's projections in the DFT code, Au's d orbitals hold 9.71 electrons, and dxy + dx²−y² − (dxz + dyz)/2 − dz² is +0.06, with z along the axis of Vzz. These counts move charge from anions to cations, so they compare only between sites with like neighbours, and to about 0.03 electron. A positive imbalance makes Vzz more positive, but uneven p orbitals, which aren't counted, often outweigh it.", "The isomer shift is against a source in Pt, from the density at the nucleus by a straight line that is fitted to the measured shifts of 12 sites. It misses those by nearly a fifth of their range, so the shift isn't given as a value."]}, "run_times": {"this_property": ["r²SCAN+rVV10 single point with electric field gradients (16 atoms, 120 k-points): 74 s on 4 vCPUs (Intel Xeon).", "r²SCAN+rVV10 single point (16 atoms, 120 k-points): 28 s on 16 vCPUs (Intel Xeon).", "Together these used 12 vCPU-minutes."]}}